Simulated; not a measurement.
{"material": "amorphous Ge₃₆Si₁₇Sb₁₆Te₃₁", "nominal_atomic_percent": {"Ge": 36.0, "Sb": 16.0, "Si": 17.0, "Te": 31.0}, "how_its_cells_were_made": "A learned potential (a NEP) cooled 6 melts of about 100 atoms (starting temperature 1200 K) at 0.7 K/ps, under 0.3 GPa, and another, PET-MAD, annealed them. VASP, in r²SCAN+rVV10 without spin, then relaxed each glass's atoms and volume at 0 K. The melts were cooled under a load, which was chosen to bring six trial glasses near their measured densities. So fast a quench leaves more disorder than a real glass has, and the composition may really crystallise or unmix.", "cell": "Number 1 of 6. One cell's values scatter about the glass's.", "atoms_in_the_cell": {"Ge": 36, "Sb": 16, "Si": 17, "Te": 31}, "structure": {"method": "A learned potential's quench, last relaxed in r²SCAN+rVV10 by our DFT code.", "cubic_cell_side_angstrom": 14.274, "positions_angstrom": {"Ge": [[0.7, 8.65, 0.24], [13.81, 11.85, 1.44], [8.86, 12.43, 3.29], [12.24, 10.21, 2.49], [12.67, 4.14, 11.1], [4.74, 2.16, 14.26], [8.73, 1.39, 5.48], [2.16, 7.42, 9.05], [6.59, 0.89, 12.57], [12.74, 11.94, 6.16], [0.97, 6.04, 3.43], [1.36, 6.71, 13.18], [6.17, 10.39, 2.02], [3.43, 5.62, 5.98], [12.01, 8.15, 5.67], [9.98, 10.82, 1.84], [7.9, 0.54, 8.5], [8.1, 7.38, 4.83], [7.25, 12.07, 5.19], [5.1, 4.89, 11.8], [5.78, 10.15, 9.56], [4.35, 13.47, 10.27], [5.36, 10.71, 4.32], [1.79, 11.58, 2.46], [10.07, 0.29, 3.63], [13.31, 4.39, 0.75], [13.42, 9.98, 4.65], [3.53, 6.84, 12.05], [5.68, 3.42, 3.95], [11.78, 11.21, 10.44], [0.16, 10.84, 13.56], [2.39, 4.51, 2.17], [11.91, 3.19, 13.35], [12.14, 10.64, 12.76], [8.53, 11.11, 12.39], [5.89, 8.41, 4.99]], "Sb": [[11.39, 8.04, 13.15], [2.97, 11.88, 4.87], [7.95, 5.11, 6.21], [8.53, 3.78, 11.36], [1.67, 1.96, 2.71], [1.78, 9.39, 5.78], [2.51, 11.79, 12.75], [11.08, 1.27, 1.26], [11.72, 13.76, 9.55], [5.21, 3.74, 6.61], [13.5, 6.71, 11.56], [12.93, 2.84, 2.9], [13.7, 0.14, 0.67], [7.54, 12.02, 7.93], [10.38, 12.32, 13.93], [8.31, 3.55, 3.84]], "Si": [[2.34, 7.98, 3.65], [12.78, 2.88, 7.3], [8.23, 9.21, 1.48], [12.59, 6.88, 7.67], [13.3, 5.0, 6.44], [13.15, 6.25, 2.28], [10.61, 4.36, 9.83], [1.16, 4.81, 5.48], [13.8, 1.19, 5.98], [4.31, 6.82, 4.06], [12.81, 8.27, 1.16], [2.37, 9.35, 1.78], [3.42, 7.74, 7.09], [4.68, 5.06, 2.55], [14.05, 7.81, 9.24], [1.39, 2.44, 5.23], [1.35, 4.6, 0.07]], "Te": [[7.08, 6.0, 10.44], [2.32, 2.66, 13.06], [2.95, 1.62, 6.98], [6.3, 0.21, 5.32], [8.57, 6.85, 2.32], [4.43, 11.95, 8.06], [9.42, 10.1, 10.12], [7.89, 8.72, 13.32], [10.36, 2.7, 7.9], [6.03, 4.52, 0.42], [7.01, 12.83, 1.4], [10.38, 6.71, 8.93], [0.4, 13.46, 7.32], [4.79, 1.31, 2.65], [9.62, 9.24, 5.83], [2.76, 5.1, 10.07], [5.64, 1.52, 10.05], [10.36, 12.83, 7.13], [3.22, 9.15, 10.71], [9.29, 0.08, 10.86], [11.67, 5.71, 4.41], [13.26, 0.35, 12.14], [3.02, 13.24, 0.83], [14.26, 2.94, 9.35], [5.87, 8.06, 7.69], [9.9, 4.91, 13.55], [4.49, 9.16, 0.4], [13.82, 10.31, 9.03], [6.01, 12.33, 12.19], [12.61, 13.89, 4.27], [1.69, 13.85, 11.03]]}}, "density": {"method": "The volume that VASP's r²SCAN+rVV10 gave after the learned potential's quench.", "known_error": "It was about 4% under the measured density in 32 chalcogenide glasses and films.", "g_per_cm3": 5.14}, "thermal_conductivity": {"method": "Calculated by the harmonic theory of Allen and Feldman, in r²SCAN+rVV10 without spin, by our plane-wave PAW DFT code. That relaxed the cell's atoms again at its volume, to 0.003 eV/Å, and found its force constants by perturbation theory, at 300 eV and Γ. They were interpolated to 4×4×4 wavevectors. The long-ranged forces of the Born charges are left out in this cell, where the filled and empty levels at that k-point, which may be a defect's, lie within 0.5 eV, and the levels there are smeared by 0.05 eV. A mode's diffusivity sums its couplings to the others by the heat flux, and we gave that sum's delta function a Gaussian's standard deviation of 0.41 meV, which is four spacings of the lower half of the modes. The modes have Bose–Einstein statistics, and the structure is frozen at every temperature. Anharmonicity, the long free paths of sound waves, any electrons' heat and a film's interfaces are left out.", "known_error": "It usually reads low, and it failed its check on changes. For about 35 chalcogenide glasses and films at room temperature, it gave a median of about 0.75 of the measured value, and 0.6 to 1.15 for eight in ten. Most bulk selenides read about 0.7, as did Ge₂Sb₂Te₅, the best-measured film, while one laboratory's films and two Te-rich glasses mostly read high. It followed the changes among bulk Ge–Ga–Se glasses, but among like tellurides it did worse than assuming none. Other temperatures are unchecked, and many such glasses soften or crystallise below 600 K.", "at_300_k_w_per_m_k": 0.165, "along_x_y_and_z_at_300_k_w_per_m_k": [0.177, 0.153, 0.166], "by_temperature_w_per_m_k": {"100 K": 0.151, "150 K": 0.159, "200 K": 0.163, "250 K": 0.164, "300 K": 0.165, "400 K": 0.166, "500 K": 0.167, "600 K": 0.167}}, "run_times": ["r²SCAN+rVV10 relaxation, perturbation theory and Allen–Feldman sums in our DFT code (100 atoms): 711 s on 16 vCPUs (AMD EPYC)."]}